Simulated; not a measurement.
{"formula": "Sr2MgWO6", "space_group": "P2_1/c", "property": "relaxed structure and formation energy", "method": {"name": "r²SCAN", "program": "dft", "known_error": "On oxides and halides in our tests, it missed measured formation enthalpies by 0.07 eV per atom and volumes by 1% on average. Its competing phases and elements may have used any of our builds. Put on one zero, their energies agreed within 0.13 meV per atom in nine of ten, but about one magnetic run in fifty ended in another state."}, "notes": ["A learned potential took the relaxation's first steps, and DFT finished it. No distortion of lower symmetry was looked for, except any that an order of spins or orbitals brings, so the crystal may be unstable against one.", "The values with spin–orbit coupling rest on a further run, with no atom moved. All the others leave it out.", "The hull is built from a list of measured and predicted phases of these elements, in the same method. Most of those were relaxed by a learned potential and then loosely by DFT, which in a few left the potential's cell as it was.", "In our tests the cohesive energies of 22 transition metals missed by 0.4 eV per atom on average, and a compound carries its elements' errors in proportion.", "A label such as O1 counts that element's sites, in the structure's order.", "The formation energy is relative to fcc Sr (ferromagnetic in r²SCAN, unlike the real metal; the moments lower that metal by about 8 meV per Sr atom), hcp Mg, bcc W and O₂ molecules.", "In a wide-gap oxide of Ti, V, Nb, Ta, Mo or W, the gap in r²SCAN is typically 0 to 15% below the measured edge of absorption, by our tests."], "values": {"formation_energy_eV_per_atom": -3.019, "energy_above_hull_meV_per_atom": 0, "cohesive_energy_eV_per_atom": 6.05, "band_gap_eV": 3.47, "gap_is_direct": true, "least_direct_gap_eV": 3.47, "density_g_per_cm3": 6.43, "volume_Å3_per_atom": 12.37, "magnetic_order": "none", "formation_energy_with_spin_orbit_eV_per_atom": -3.013, "band_gap_with_spin_orbit_eV": 3.43, "least_direct_gap_with_spin_orbit_eV": 3.43, "dimensions_of_bonding": 3, "is_polar": false, "nearest_neighbours_Å": {"W–O": 1.92, "Mg–O": 2.06, "Sr–O": 2.56}, "neighbours": {"Sr": "12 O at 2.56 to 3.06 Å [SrO₁₂ cuboctahedron]", "Mg": "6 O at 2.06 Å [MgO₆ octahedron]", "W": "6 O at 1.92 Å [WO₆ octahedron]", "O1": "1 W at 1.92 Å, 1 Mg at 2.06 Å and 4 Sr at 2.56 to 3.06 Å", "O2": "1 W at 1.92 Å, 1 Mg at 2.06 Å and 4 Sr at 2.61 to 3.03 Å", "O3": "1 W at 1.92 Å, 1 Mg at 2.06 Å and 4 Sr at 2.61 to 3.03 Å"}, "shortest_distances_of_other_pairs_Å": {"Sr–Mg": 3.38, "Sr–W": 3.38, "Sr–Sr": 3.94, "Mg–W": 3.95}, "lowest_mixture_of_other_formulas": [{"formula": "Sr2WO5", "space_group": "C2/m", "share_of_atoms": 0.8, "formation_energy_eV_per_atom": -2.97, "structure_is_from": "our own calculations"}, {"formula": "MgO", "space_group": "Fm-3m", "share_of_atoms": 0.2, "formation_energy_eV_per_atom": -2.973, "structure_is_from": "the Materials Project"}], "energy_above_that_mixture_meV_per_atom": -48}, "measured": ["Measured on Sr2MgWO6 (I4/m): band gap 3.6 eV (powder, diffuse reflectance).", "Measured on Sr2MgWO6 (phase not stated): optical gap 3.6 eV (absorption onset, approximate).", "Measured on Sr2MgWO6 (I4/m): optical gap 3.6 eV (onset of absorption, approximate).", "Measured on Sr2MgWO6 (I4/m): optical gap 3.6 eV (at room temperature, from the onset of optical absorption)."], "structure": {"cell": {"a": 5.612, "b": 5.587, "c": 9.68, "beta": 125.38}, "sites": [["Sr", "4e", 0.2519, 0.0081, 0.7498], ["Mg", "2a", 0, 0, 0], ["W", "2d", 0.5, 0, 0.5], ["O", "4e", 0.2122, 0.003, 0.2593], ["O", "4e", 0.2718, 0.7292, 0.0242], ["O", "4e", 0.2966, 0.246, 0.0244]], "relaxed_in": "r²SCAN", "before_relaxation": {"source": "a calculated one from the Alexandria database", "space_group": "P2_1/c", "cell": {"a": 5.684, "b": 5.672, "c": 9.821, "beta": 125.31}, "sites": [["Sr", "4e", 0.2529, 0.0149, 0.7497], ["Mg", "2a", 0, 0, 0], ["W", "2d", 0.5, 0, 0.5], ["O", "4e", 0.2062, 0.0065, 0.2591], ["O", "4e", 0.2667, 0.722, 0.027], ["O", "4e", 0.3074, 0.2381, 0.0279]]}}, "notes_on_the_results": {"notes": ["Through its 12 O, Sr shares faces with 6 Sr, 4 Mg and 4 W, and corners with 12 Sr. Through its 6 O, Mg shares faces with 8 Sr, and corners with 6 W. Through its 6 O, W shares faces with 8 Sr, and corners with 6 Mg.", "Another structure of this formula, one from the Materials Project in space group I4/m, is level with the crystal, and has nearly the same volume.", "No moments survive from a start with parallel spins.", "The band gap is direct, at Γ. The valence bands are as high at a point near k = (0, 0, 0.33), to within 0.01 eV. Here k is in the reciprocal axes of the conventional cell."]}, "run_times": {"relaxation_and_ground_state": ["The learned potential PET-MAD, first guess at the structure, which DFT may not use (20 atoms): 13 s on 4 vCPUs (AMD EPYC).", "r²SCAN single point, 2 runs (20 atoms): 8 s (24 k-points) and 20 s (36 k-points, spin-polarised) on 4 vCPUs (AMD EPYC).", "r²SCAN relaxation, 2 runs (20 atoms): 11 s (36 k-points, 7 steps) and 11 s (150 k-points, 2 steps) on 16 vCPUs (AMD EPYC).", "r²SCAN single point with band energies (20 atoms, 36 k-points, bands at 92 k-points): 13 s on 16 vCPUs (AMD EPYC).", "r²SCAN single point with band energies, 3 runs (20 atoms, 36 k-points): from 16 s (bands at 28 k-points) to 19 s (bands at 30 k-points) on 4 vCPUs (AMD EPYC), summing to 52 s.", "r²SCAN+SOC single point with band energies (20 atoms, 24 k-points, bands at 14 k-points): 10 s on 16 vCPUs (AMD EPYC).", "Together these used 18 vCPU-minutes."]}}